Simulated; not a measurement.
{"formula": "Ti3AuIn2", "space_group": "P4/mmm", "property": "magnetic ground state among collinear orders", "method": {"name": "r²SCAN", "program": "dft", "known_error": "On metals with no moment on V to Ni or in an f shell in our tests, it told rightly whether a magnet has a net moment or is an antiferromagnet in 4 of 7, gave moments to 7 of 18 that have no magnetic order, and made weak magnets' moments several times too large. Its competing phases and elements may have used any of our builds. Put on one zero, their energies agreed within 0.13 meV per atom in nine of ten, but about one magnetic run in fifty ended in another state."}, "notes": ["The moments are spins alone, and a site's is that within a sphere whose radius is about 0.4 of its atom's shortest bond.", "A label such as Ti1 counts that element's sites, in the structure's order.", "The polarisation is averaged over about 0.1 eV.", "r²SCAN can give a metal moments that are too large, or that the real one lacks, and can choose the wrong order."], "caution": "Some of these results are doubtful; see the notes after them.", "values": {"magnetic_order": "ferrimagnetic", "kind_of_order_is_decided_in_this_method": true, "net_moment_μB_per_formula_unit": 0.83, "magnetisation_T": 0.087, "site_moments_μB": {"Ti1": -1.13, "Ti2": 0.86, "Au": 0.05}, "spin_polarisation_at_fermi_level_percent": 19, "list_of_orders": [{"order": "parallel spins (0.4 to 0.8 μB on Ti)", "energy_meV_per_magnetic_atom": 0}, {"order": "spins opposed in none of the Ti1–Ti1 pairs at 2.96 Å, all of the Ti2–Ti2 pairs at 3.85 Å and all of the Ti1–Ti2 pairs at 4.37 Å (0.4 to 0.9 μB on Ti)", "energy_meV_per_magnetic_atom": 0.6}, {"order": "spins opposed in none of the Ti1–Ti1 pairs at 2.96 Å, all of the Ti2–Ti2 pairs at 3.85 Å and half of the Ti1–Ti2 pairs at 4.37 Å (0.3 to 0.9 μB on Ti)", "energy_meV_per_magnetic_atom": 5.1}, {"order": "spins opposed in all of the Ti1–Ti1 pairs at 2.96 Å, all of the Ti2–Ti2 pairs at 3.85 Å and all of the Ti1–Ti2 pairs at 4.37 Å (0.6 μB on Ti)", "energy_meV_per_magnetic_atom": 55}]}, "structure": {"cell": {"a": 2.972, "c": 12.595}, "sites": [["Ti", "1a", 0, 0, 0], ["Ti", "2g", 0, 0, 0.3484], ["Au", "1d", 0.5, 0.5, 0.5], ["In", "2h", 0.5, 0.5, 0.1737]], "relaxed_in": "r²SCAN", "starting_structure": "a calculated one from the Alexandria database"}, "ground_state": {"method": "r²SCAN", "program": "dft", "energy_above_hull_meV_per_atom": 23}, "notes_on_the_results": {"notes": ["By their coarse meshes of k-points, the list's energies can be several meV off.", "Spins are parallel out to 4.20 Å, and opposed in all of the Ti1–Ti2 pairs at 4.39 Å and in none of the Ti2–Ti2 pairs at 4.84 Å.", "This is the lowest state found from 15 collinear starts. The list's distances and energies, per Ti, are from rougher runs with fewer k-points, on the structure relaxed from parallel spins. The order that ends lowest has none of Ti1–Ti1 at 2.96 Å, none of Ti2–Ti2 at 3.85 Å and all of Ti1–Ti2 at 4.37 Å opposed. The list leaves out further states, from +6.6 up.", "Its bands and formation energy have no values with spin–orbit coupling, since the further runs for that didn't find the crystal's magnetic state again.", "The sizes of their spin moments in μB with the coupling, and in brackets without it, are: Ti 0.64 to 0.82 (0.65 to 0.82), net 1.29 (1.26) per formula unit."]}}